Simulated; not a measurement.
{"formula": "C4H9N4Sb", "space_group": "P-1", "property": "Mössbauer parameters", "of": {"nucleus": "121Sb"}, "method": {"name": "r²SCAN+rVV10", "program": "dft", "known_error": "In our tests its isomer shifts missed 16 measured ones by 0.5 mm/s on average, and its quadrupole couplings missed 83 measured ones of various elements, three of them Sb's, by 10% in the median."}, "notes": ["The parameters are for atoms at rest. Velocities are for the γ ray of 37.13 keV. The coupling is eQVzz, for the ground level's tabulated quadrupole moment Q of −543 mb (Stone, IAEA, INDC(NDS)-0833, 2021).", "The isomer shift is against InSb, from the density at the nucleus by a straight line that is fitted to the measured shifts of 16 sites. In our tests that line put InSb itself at +0.47 mm/s, and not at zero. How well it ranks similar crystals hasn't been tested.", "Spin–orbit coupling is left out, which can move the gradients at and beside Sb. In our tests it moved some heavy elements' by next to nothing, and Bi's in Bi₂Se₃ by over half.", "The remaining notes are on the crystal's structure and ground state.", "r²SCAN makes azides too stable beside N₂. So an azide can seem stable though the real one would release energy by giving off N₂.", "In a crystal of molecules, the gap in r²SCAN+rVV10 was typically 35 to 45% narrower than by G₀W₀ in our tests."], "structure": {"cell": {"a": 6.589, "b": 6.842, "c": 8.566, "alpha": 98.18, "beta": 97.39, "gamma": 102.18}, "sites": [["Sb", "2i", 0.1426, 0.3401, 0.0063], ["C", "2i", 0.0663, 0.7777, 0.3929], ["C", "2i", 0.2201, 0.7164, 0.2865], ["C", "2i", 0.3461, 0.585, 0.3679], ["C", "2i", 0.3708, 0.9056, 0.2572], ["N", "2i", 0.0613, 0.8605, 0.8652], ["N", "2i", 0.1009, 0.5987, 0.1334], ["N", "2i", 0.2012, 0.7808, 0.8328], ["N", "2i", 0.3308, 0.6995, 0.8041], ["H", "2i", -0.0232, 0.875, 0.3378], ["H", "2i", 0.0437, 0.3569, 0.5877], ["H", "2i", 0.151, 0.8635, 0.5087], ["H", "2i", 0.2429, 0.4436, 0.3833], ["H", "2i", 0.284, 1.0041, 0.2015], ["H", "2i", 0.4268, 0.6651, 0.4863], ["H", "2i", 0.4655, 0.5475, 0.299], ["H", "2i", 0.4655, 0.9939, 0.3689], ["H", "2i", 0.4771, 0.8621, 0.1777]], "relaxed_in": "r²SCAN+rVV10", "starting_structure": "a measured one from the Crystallography Open Database"}, "values": {"sites": {"Sb": {"isomer_shift_mm_per_s": -2.91, "quadrupole_coupling_mm_per_s": 19.61, "Vzz_1e21_V_per_m2": -44.7, "asymmetry": 0.28, "Vzz_axis": "at 40° to its shortest bond (to N)"}}}, "ground_state": {"method": "r²SCAN+rVV10", "program": "dft", "energy_above_hull_meV_per_atom": 255, "magnetic_order": "none"}, "notes_on_the_results": {"notes": ["By Löwdin's projections, Sb's valence shell holds 1.70 s and 2.16 p electrons, of which the p orbital along the axis of Vzz holds 0.97 electrons, and the two across it 0.60 each on average. These counts move charge from anions to cations, so they compare only between sites with like neighbours, and to about 0.03 electron. In our tests such counts followed large changes of a gradient, but not always those of about 10%. In a few test crystals an s electron was worth about −19 mm/s of shift, and a p electron +1.", "The remaining notes are on the crystal's structure and ground state.", "Its volume ends 6% smaller than in the measured structure from which it began. The calculation leaves out thermal and zero-point expansion."]}, "run_times": {"this_property": ["r²SCAN+rVV10 single point with electric field gradients (36 atoms, 120 k-points): 10 s on 16 vCPUs (AMD EPYC).", "r²SCAN+rVV10 single point (36 atoms, 120 k-points): 21 s on 16 vCPUs (AMD EPYC).", "Together these used 8.3 vCPU-minutes."]}}